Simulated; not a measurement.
{"formula": "Fe3O4", "space_group": "Imma", "property": "a calculation that gave no result", "of": {"calculation": "a core-hole calculation", "settings": {"element": "Fe", "functional": "r2scan+u"}}, "method": {"name": "a core-hole calculation in r²SCAN+U, for the crystal as relaxed in r²SCAN+U (U = 2.5 eV on Fe)", "program": "dft"}, "notes": ["The remaining notes are on the crystal's structure and ground state.", "In our tests on oxides, the gap in r²SCAN with a U missed measured ones by 0.5 eV on average, and was about as often too wide as too narrow.", "r²SCAN+U can choose the wrong magnetic order, or give one to a crystal that really has none."], "structure": {"cell": {"a": 5.914, "b": 5.979, "c": 8.506}, "sites": [["Fe", "4a", 0, 0, 0], ["Fe", "4c", 0.25, 0.25, 0.25], ["Fe", "4e", 0, 0.25, 0.6309], ["O", "8h", 0, 0.0041, 0.2382], ["O", "8i", 0.2358, 0.25, 0.9982]], "relaxed_in": "r²SCAN+U (U = 2.5 eV on Fe)", "starting_structure": "a calculated one from the Materials Project"}, "ground_state": {"method": "r²SCAN+U", "program": "dft", "energy_above_hull_meV_per_atom": 0, "magnetic_order": "ferrimagnetic"}, "notes_on_the_results": {"notes": ["The DFT code gave no binding energy, since with the hole the supercell's moments or occupations changed by more than it allows for a hole."]}, "run_times": {"this_calculation": ["r²SCAN+U single point (14 atoms, 64 k-points, spin-polarised): 58 s on 4 vCPUs (Intel Xeon).", "PBEsol+U DFPT permittivity and Born charges with their ground state (14 atoms, 200 k-points, 480-point k-mesh for the field's response in a reduced basis, spin-polarised): 3.6 min on 32 vCPUs (AMD EPYC).", "pydefect, image-charge correction: 1 s on 4 vCPUs (AMD EPYC).", "r²SCAN+U ΔSCF core-level binding energy from a ground state and a core-hole run, with its final state rejected (56 atoms, 16 k-points, spin-polarised): 16 min on 16 vCPUs (AMD EPYC).", "Together these used 6.2 vCPU-hours."]}}